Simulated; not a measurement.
{"formula": "Ba8Bi4O17", "space_group": "I4mm", "property": "band gap under pressure", "method": {"name": "r²SCAN, from cells of slightly less and more volume with the shape and atoms relaxed, at 0 K", "program": "dft", "known_error": "In our tests of r²SCAN on nine mostly stiff crystals without moments, the gap's dE/d ln V was on average 1.0 eV from the measured one and its dE/dP 7 meV per GPa, though a soft crystal's error per GPa can be many times that."}, "notes": ["The slopes leave out spin–orbit coupling, which can change them.", "The remaining notes are on the crystal's structure and ground state.", "The gap in r²SCAN is typically 20 to 30% too narrow, by our tests."], "caution": "Some of these results are doubtful; see the notes after them.", "values": {"gap_slope_with_pressure_meV_per_GPa": 5.5, "gap_slope_with_log_volume_eV": -0.36, "least_direct_gap_slope_with_log_volume_eV": 2.67, "hydrostatic_bulk_modulus_GPa": 64.4}, "structure": {"cell": {"a": 6.312, "c": 26.973}, "sites": [["Ba", "2a", 0, 0, 0], ["Ba", "2a", 0, 0, 0.3457], ["Ba", "4b", 0, 0.5, 0.0839], ["Ba", "4b", 0, 0.5, 0.2405], ["Ba", "4b", 0, 0.5, 0.4287], ["Bi", "2a", 0, 0, 0.1732], ["Bi", "2a", 0, 0, 0.5128], ["Bi", "2a", 0, 0, 0.6718], ["Bi", "2a", 0, 0, 0.8487], ["O", "2a", 0, 0, 0.0978], ["O", "2a", 0, 0, 0.2511], ["O", "2a", 0, 0, 0.4376], ["O", "2a", 0, 0, 0.5955], ["O", "2a", 0, 0, 0.7727], ["O", "8c", 0.2204, 0.2204, 0.8728], ["O", "8c", 0.2323, 0.2323, 0.5187], ["O", "8c", 0.2417, 0.2417, 0.1789]], "relaxed_in": "r²SCAN", "starting_structure": "a calculated one from the Materials Project"}, "ground_state": {"method": "r²SCAN", "program": "dft", "energy_above_hull_meV_per_atom": 45, "band_gap_eV": 1.2, "band_gap_with_spin_orbit_eV": 1.14, "magnetic_order": "none"}, "notes_on_the_results": {"notes": ["With 2% less and more volume (steps of 0.02 in ln V), and the shape and atoms relaxed, the pressure changes by +1.37 and −1.21 GPa, which is a bulk modulus of 64.4 GPa. Each 1% of volume changes a by 0.27% and c by 0.47%.", "The r²SCAN gap changes by +6 meV when squeezed and by −8 meV when stretched, so dE/d ln V is −0.36 eV and dE/dP is 5.5 meV per GPa.", "The least direct gap changes by −56 meV when squeezed and by +51 meV when stretched, so its dE/d ln V is 2.67 eV and its dE/dP is −41.4 meV per GPa.", "A small strain leads to a lower energy, so the structure may be unstable, and these results are for it with its symmetry kept.", "A slope of under 1 eV in the volume is within the method's error, so even its sign is unsure.", "The remaining notes are on the crystal's structure and ground state.", "Another structure of this formula, one from the Materials Project in space group Cm, lies 35 meV per atom below the crystal."]}, "run_times": {"this_property": ["r²SCAN relaxation in a fixed cell, 7 runs (29 atoms, 72 k-points): from 20 s (3 steps) to 63 s (8 steps) on 16 vCPUs (AMD EPYC), summing to 4.1 min.", "r²SCAN single point with band energies, 3 runs (29 atoms, 25 k-points, bands at 31 k-points): 18 to 19 s each on 16 vCPUs (AMD EPYC), summing to 55 s.", "Together these used 80 vCPU-minutes."]}}